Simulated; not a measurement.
{"formula": "In2Ge2O7", "space_group": "Fd-3m", "property": "point defect", "of": {"defect": "Sb on Ge's site"}, "method": {"name": "DD-RSH-CAM supercell at one k-point, with the atoms held where r²SCAN left them after a search in PBEsol, and corrected for its size", "program": "VASP 6.6.1, with our DFT code for the band gap and the permittivities, and pydefect 0.10.1 for the correction", "known_error": "Seventeen donors' levels were 0.19 eV from measured ones on average, but the six deeper than 0.1 eV were 0.4 off and the worst 1.7."}, "notes": ["Charges from +1 to −1 were calculated, in a supercell of 88 atoms whose images lie 9.7 Å apart. There, at one mean-value k-point, away from Γ, VASP relaxed nine defect structures with PBEsol, and then, with r²SCAN, the best at each charge that the defect held. A relaxation stops, often at its first step in the second functional, once it is predicted to gain under 4 meV more in the first or 8 meV in the second, and that gain is counted. One that runs out of steps may have up to 50 meV left. The size correction (after Kumagai and Oba) uses a static permittivity of 19.8.", "Only the nearest neighbours are listed, so longer bonds may be left out.", "The remaining notes are on the crystal's structure and ground state.", "The gap of an oxide of Zn, Cd, In or tetravalent Sn in r²SCAN is often half the real one."], "caution": "Some of these results are doubtful; see the notes after them.", "structure": {"origin_choice": 2, "cell": {"a": 9.738}, "sites": [["In", "16c", 0, 0, 0], ["Ge", "16d", 0.5, 0.5, 0.5], ["O", "8a", 0.125, 0.125, 0.125], ["O", "48f", 0.4214, 0.125, 0.125]], "relaxed_in": "r²SCAN", "starting_structure": "a calculated one from the Materials Project"}, "values": {"host_band_gap_eV": 4.15, "stable_charges": [1, 0], "further_charges_may_be_stable": true, "transition_levels": [{"charges": "+1/0", "above_valence_band_eV": 4.15, "below_conduction_band_eV": 0.0, "kind": "shallow donor"}]}, "ground_state": {"method": "r²SCAN", "program": "our DFT code", "energy_above_hull_meV_per_atom": 0, "magnetic_order": "none"}, "notes_on_the_results": {"notes": ["VASP then ran DD-RSH-CAM on two of the defect's structures and on the perfect cell, with the atoms held. Those are the states that were stable in r²SCAN or might become so, and the hybrid hasn't tested any other charge. The valence-band top is the perfect cell's highest level, moved by r²SCAN's step from its k-point to the true top, and the gap of 4.1 eV is DD-RSH-CAM's by our DFT code. DD-RSH-CAM's share of exact exchange falls from 100% at short range to 23% at long range, which is the inverse of the crystal's electronic permittivity, and is half way between at 0.3 Å.", "As the Fermi level rises through the gap, the defect's charge goes from +1 to 0. (+1/0) is shallow: no deeper state of its electron was found, and a hydrogen-like model with a calculated band mass of 0.23 free-electron masses binds it by under 0.01 eV. No negative state was found to be stable in the gap.", "Counting from the valence-band top, the study from r²SCAN's energies, in HSE06's gap of 3.1 eV, has (+1/0) shallow, under 0.01 eV from the conduction-band bottom by a hydrogen-like model.", "At a charge of +1, it has 6 O at 1.95 Å, where Ge had 6 O at 1.88 Å.", "In DD-RSH-CAM some of the charge is in a band at a charge of 0, so that state is left out.", "At a charge of −1 the extra electrons spread widely from each of the search's usual starting structures that settled in PBEsol, whose conduction band lies too low. So three distorted starting structures were relaxed again at a k-point where that band lies 1.35 eV higher. None gave a settled structure with those electrons localised in the gap. A DX centre isn't ruled out.", "These further numbers aren't settled. A state at a charge of 0 isn't counted, since some of the charge is in a band. If it is counted, then by DD-RSH-CAM's own states, at +1 and 0, (+1/0) lies 0.57 eV inside the conduction band. The energy of so spread an electron depends on the cell. At its one k-point, the perfect crystal's lowest empty level lies 1.02 eV above the conduction-band bottom, and the electron gains up to 0.43 eV by exchange with itself.", "A shallow level's depth isn't the hybrid's own, since the model takes its mass and permittivity from the study in r²SCAN. In our tests on nine oxides of Zn, Cd or main-group metals, DD-RSH-CAM's gap was always wider than the measured one, by 0.7 eV on average. So this gap may be too wide, and levels may lie nearer one edge or both than is given."]}, "run_times": {"this_property": ["Our DFT code, r²SCAN DFPT permittivity and Born charges with their ground state (22 atoms, 4×4×4 k-mesh, further k-points of its own for the field's response): 1.9 min on 4 vCPUs (Intel Xeon Platinum 8259CL).", "Our DFT code, RPA@r²SCAN dielectric matrix at one q-point with its ground state (22 atoms, 4 k-points, 963 empty bands, 150 eV screening cutoff): 11 s on 16 vCPUs (AMD EPYC).", "Our DFT code, DD-RSH-CAM single point (22 atoms, 4×4×4 k-mesh): 31 s on 16 vCPUs (AMD EPYC).", "Our DFT code, DD-RSH-CAM's screened stand-in single point with band energies (22 atoms, 4×4×4 k-mesh, bands at 1 k-point): 56 s on 16 vCPUs (Intel Xeon).", "Our DFT code, r²SCAN single point (22 atoms, 4×4×4 k-mesh): 5 s on 4 vCPUs (AMD EPYC 9R45).", "Our DFT code, HSE06 single point with band energies (22 atoms, 4×4×4 k-mesh, bands at 1 k-point): 37 s on 16 vCPUs (AMD EPYC).", "Our DFT code, r²SCAN single point with band energies (22 atoms, 5×5×5 k-mesh, bands at 4 k-points): 7 s on 4 vCPUs (AMD EPYC 9R45).", "Our DFT code, r²SCAN DFPT Γ-point phonons, permittivity and Born charges with their ground state (22 atoms, 4×4×4 k-mesh, further k-points of its own for the field's response): 2.2 min on 4 vCPUs (Intel Xeon).", "pydefect, finite-size charge corrections, 10 runs: 2 to 3 s each on 4 vCPUs (AMD EPYC), summing to 23 s.", "Its runs, timed or not, include those on the perfect crystal, and the semilocal search for the defect's structures."]}}